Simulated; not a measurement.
{"formula": "Ag4ZrF10", "space_group": "I4/m", "property": "magnetic moments under pressure", "method": {"name": "r²SCAN, from cells of slightly less and more volume with the shape and atoms relaxed, at 0 K", "program": "dft", "known_error": "In our tests of r²SCAN on three strongly magnetic metals, the net moment's fall with pressure was within 12% of the measured one in two of them, but three times too small in YFe₂, and in 29 crystals whose d ln m/d ln V was 1 or more, another meta-GGA found no magnetic order in half, and typically differed by a factor of two in the rest."}, "notes": ["The remaining notes are on the crystal's structure and ground state.", "Without a U, r²SCAN can turn an insulating oxide or halide with moments into a metal.", "r²SCAN can give a metal moments that are too large, or that the real one lacks, and can choose the wrong order."], "caution": "The crystal's structure or ground state is in some doubt; see the notes after the results.", "structure": {"cell": {"a": 8.623, "c": 5.409}, "sites": [["Ag", "8h", 0.1966, 0.4113, 0], ["Zr", "2a", 0, 0, 0], ["F", "4d", 0, 0.5, 0.25], ["F", "16i", 0.1148, 0.1657, 0.2286]], "relaxed_in": "r²SCAN", "starting_structure": "a calculated one from the Alexandria database"}, "values": {"log_moment_slope_with_log_volume": 0.11, "hydrostatic_bulk_modulus_GPa": 87.6}, "ground_state": {"method": "r²SCAN", "program": "dft", "energy_above_hull_meV_per_atom": 42, "magnetic_order": "ferromagnetic", "kind_of_order_is_decided_in_this_method": false}, "notes_on_the_results": {"notes": ["With 2% less and more volume (steps of 0.02 in ln V), and the shape and atoms relaxed, in the same magnetic order, the pressure changes by +1.86 and −1.65 GPa, which is a bulk modulus of 87.6 GPa. Each 1% of volume changes a by 0.36% and c by 0.29%.", "The integral of the spin density's size, which is 0.15 μB per atom, changes by −0.22% when squeezed and by +0.23% when stretched, so d ln m/d ln V is 0.11. The net moment doesn't change.", "The remaining notes are on the crystal's structure and ground state.", "The magnetic order is undecided, since the lowest states are too close to rank with confidence.", "The ground state's Fermi level lies about 0.2 eV below a gap of about 2.7 eV, with 2 holes between them for every 15 atoms."]}, "run_times": {"this_property": ["r²SCAN relaxation in a fixed cell, 5 runs (15 atoms, 500 k-points, spin-polarised): from 17 s (1 step) to 41 s (5 steps) on 16 vCPUs (AMD EPYC), summing to 2.4 min."]}}